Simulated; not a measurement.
{"formula": "MoMn3N", "space_group": "Pm-3m", "property": "magnetic ground state among collinear orders", "method": {"name": "r²SCAN", "program": "dft", "known_error": "On metals of V to Ni other than oxides and halides in our tests, it told rightly whether a magnet has a net moment or is an antiferromagnet in 82 of 96, made strong magnets' net moments 14% too large on average, and gave moments to 13 of 22 that have no magnetic order. Its competing phases and elements may have used any of our builds. Put on one zero, their energies agreed within 0.13 meV per atom in nine of ten, but about one magnetic run in fifty ended in another state."}, "notes": ["The moments are spins alone, and a site's is that within a sphere whose radius is about 0.4 of its atom's shortest bond.", "Plain r²SCAN's moments in the antiferromagnetic metals that we tested were about right where the measured ones are large, but 1 to 2 μB too high where those are about 2 μB or less. Plain r²SCAN also gives moments, small or large, to many metals that have no magnetic order."], "caution": "Some of these results are doubtful; see the notes after them.", "values": {"magnetic_order": "antiferromagnetic", "kind_of_order_is_decided_in_this_method": false, "net_moment_μB_per_formula_unit": 0.0, "site_moments_μB": {"Mo": [0.13, -0.13], "Mn": [2.75, -2.75, 2.69, -2.69], "N": [0.06, -0.06]}, "list_of_orders": [{"order": "spins opposed in 2/3 of the Mn–Mo pairs at 2.77 Å, 2/3 of the Mn–Mn pairs at 2.77 Å and none of the bridged Mn–Mn pairs at 3.92 Å (0.5 μB on Mo)", "energy_meV_per_magnetic_atom": -68}, {"order": "spins opposed in half of the Mn–Mo pairs at 2.77 Å, half of the Mn–Mn pairs at 2.77 Å and all of the bridged Mn–Mn pairs at 3.92 Å", "energy_meV_per_magnetic_atom": -67}, {"order": "spins opposed in 2/3 of the Mn–Mo pairs at 2.77 Å, 1/3 of the Mn–Mn pairs at 2.77 Å and 1/3 of the bridged Mn–Mn pairs at 3.92 Å", "energy_meV_per_magnetic_atom": -66}, {"order": "Mn opposed to Mo (spins opposed in all of the Mn–Mo pairs at 2.77 Å, none of the Mn–Mn pairs at 2.77 Å and none of the bridged Mn–Mn pairs at 3.92 Å) (2.0 μB on Mo)", "energy_meV_per_magnetic_atom": 0}]}, "structure": {"cell": {"a": 3.924}, "sites": [["Mo", "1a", 0, 0, 0], ["Mn", "3c", 0, 0.5, 0.5], ["N", "1b", 0.5, 0.5, 0.5]], "relaxed_in": "r²SCAN", "starting_structure": "a calculated one from the Alexandria database"}, "ground_state": {"method": "r²SCAN", "program": "dft", "energy_above_hull_meV_per_atom": 196}, "notes_on_the_results": {"notes": ["By their coarse meshes of k-points, the list's energies can be several meV off.", "The magnetic order is undecided, since the lowest states are too close to rank with confidence. One of them has a net moment of 2.4 μB per formula unit, and the values are for another. Spins are opposed in 1/3 of the Mn–Mn pairs at 2.77 Å and in 1/3 at 3.92 Å. The spins form (100) layers 2.0 Å apart, two up and two down. The pairs that N bridges at over 140° are Mn–N–Mn at 3.92 Å (180°), 1/3 opposed.", "This is the lowest state found from 18 collinear starts. The list's distances and energies, per Mn, are from rougher runs with fewer k-points, on one structure close to the final one. The order that ends lowest has 1/3 of Mn–Mn at 2.77 Å and 1/3 of bridged Mn–Mn at 3.92 Å opposed. With the two compared states relaxed and with the full k-points, this state lies 384 meV per Mn below the state whose large Mn spins are parallel. The order that is lowest in the list ends 1.8 meV per Mn above this one. The list leaves out further states, from −51 up.", "In its magnetic order, a distortion strains the crystal by up to 1.0% and shifts atoms by up to 0.02 Å, which is averaged out in the structure that is given. Before that averaging, 2/3 of Mn has 2 N at 1.97 Å and 1/3 has 2 N at 1.93 and 1.95 Å.", "In the relaxed state with parallel spins, an ion's moment is under half of its size here, so that difference isn't a coupling of the spins."]}}